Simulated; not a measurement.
{"film": "amorphous InGaZnO₄ (cooled at 270 K/ps)", "defect": "one added H", "method": "Plane-wave PAW DFT in VASP 6.6.1, with the potentials In_d, Ga_d_GW, Zn, O and H, at 450 eV, in a periodic amorphous cell of about 72 metal atoms, made self-consistent at the one k-point (¼, ¼, ¼). Each run begins with a rough one in PBEsol, which in a charged cell gives a BRMIX warning, as it starts from neutral atoms. Every run is a single point at a structure that r²SCAN relaxed in our DFT code, in a cell that a learned potential had quenched. A defect's structure is a minimum from a search about one site. It needn't be the lowest there, nor its charge the stable one. The cell has one defect for about 100 O, and a uniform background cancels any charge. Its O are matched to the perfect film's by the least movement, which also names any vacant site, and a distance from the defect is from the nearest of that site and its H. r²SCAN and LAK are meta-GGAs, and HSE06 is a screened hybrid. A shift is a core electron's binding energy, as XPS sees it, less its element's mean in the perfect cell. An initial-state shift has no hole, and is that of the depth of r²SCAN's 1s level, for the metals too. A shift with the hole comes from the cost in total energy of taking an electron from one atom's O 1s, In 3d, Ga 2p or Zn 2p shell and out of the cell, while the valence electrons relax, without spin, and the atoms and the other core electrons are held. That cost less the 1s level's depth is set against its mean over eight O, or two atoms of that metal, drawn at random from the perfect cell, and the difference is added to the initial-state shift. A defect's cell is aligned with the perfect one on the levels of the half of the atoms that lie furthest from the defect. The atoms described are any hydroxyl's O, the nearest metal to any H on metal and, where electrons are trapped, the nearby metal or pair of metals whose spheres gain most s electrons in r²SCAN. Beside an H, those must also match the metals that hold the electrons in our DFT code. If that leaves no O or no metal, the most changed one is added, which is that within 4 Å whose 1s level the defect moves most, up or down. In, Ga and Zn count as bonded to O within 2.65, 2.35 and 2.5 Å, and to H within 2.45, 2.2 and 2.25, and H to O within 1.3.", "film's_making": "The film is modelled by 8 cubic, periodic and stoichiometric cells of 168 atoms, with no surface and no hydrogen of their own. A learned potential cooled each from a melt, at 270 K/ps from 1,900 to 700 K, at no pressure. r²SCAN relaxed the cells to zero pressure, though a cube keeps a shear stress of about 1 GPa, and aged them: it put a vacancy (neutral, and +2) or a proton at each O, or a hydride beside each metal atom, relaxed, undid that and relaxed again, and kept any form that was over 0.04 eV lower with no O–O or metal–metal bond. A wider search can still find lower ones. A sputtered or ALD film isn't made so, and its structure may differ.", "known_errors": "An initial-state shift can have the wrong sign beside a defect: in our first 450 or so defects, r²SCAN's hole added 0.4 to 1.0 eV at a hydroxyl, and took 0.3 to 1.0 eV from a metal with trapped electrons, 0.2 ± 0.1 from a hydride's metal and 0.1 ± 0.2 from an O beside a vacancy. Beside a charged defect that was alone, with no free carriers, the shifts would be roughly 0.2 eV higher for each positive charge and lower for each negative one, which can be 100% of them, and that isn't added. The few drawn atoms leave the zero of the shifts with a hole unsure by about 0.04 eV, or 8% of a shift of 0.5 eV. In five defects' cells, a cutoff of 600 eV or four k-points moved r²SCAN's shifts by at most 0.01 eV, or 2% of their mean size. Between gases, such shifts were within about 5% of those of PySCF with all electrons, though each metal had only two or three gases. No larger cell was tried, and no second code has repeated a film.", "lab_check": "Against hydroxyls' measured O 1s shifts in eight crystalline hydroxides and oxyhydroxides, r²SCAN's were 14% (0.16 eV) off on average, mostly too small, which passes our bar of 25%. LAK's and HSE06's were 12% off. In amorphous InGaZnO₄, ZnGa₂O₄ and ZnAl₂O₄, seven separations of O 1s from a metal's line, less the same in that metal's own oxide, were 92% (0.23 eV) off in r²SCAN, which misses that bar, though the sources themselves scatter by 0.1 to 0.3 eV. The shifts of metal–metal bonds in GaSe and InSe had the right sign and were 33% too small, but are too few for a test. No shift at a vacancy or a hydride was checked.", "series": "XPS shifts: added H atoms in amorphous InGaZnO₄ (cooled at 270 K/ps)", "cell": {"name": "cell 6, site 80", "atoms_with_no_defect": "In24 Ga24 Zn24 O96", "side_Å": 12.91, "film's_density_g/cm³": 5.75}, "charge": "−1", "hydrogen_is": "H on metal", "atoms_within_4_Å_of_the_defect_or_described_below,_by_their_numbers_in_this_cell,_xyz_in_Å": "H 168: 0.00 0.00 0.00; In 18: 1.63 0.48 -0.46; O 77: -1.42 0.43 2.01; O 80: -2.06 1.60 -0.80; In 2: -1.43 -2.16 1.06; O 124: 1.51 -0.96 -2.16; O 115: 2.63 -0.99 0.68; O 99: 0.59 -2.84 0.35; Zn 53: 1.50 -1.82 1.96; O 72: 2.08 2.00 1.08; O 108: -2.67 -1.54 -0.43; Ga 46: 1.02 -2.58 -1.46; O 160: 1.13 2.64 -1.41; Zn 48: -3.26 0.29 -0.05; Ga 42: -1.32 2.23 2.17; Ga 31: 1.11 3.33 0.36; O 104: -0.28 -2.10 2.85; O 157: -0.65 3.38 0.92; Zn 52: 0.12 -0.47 -3.56; O 146: -0.67 -2.91 -2.23; O 141: -1.87 -0.58 -3.33; O 92: 3.41 0.94 -1.64", "about_this_form": ["This form came from a search for H on metal, which usually isn't the lowest at this charge: in r²SCAN a hydroxyl beside a metal–metal bond is often lower."], "atoms": [{"line": "O 1s of atom 72", "is": "the most changed O within 4 Å", "neighbours_(and_how_many_O_each_metal_has)": "Ga at 1.80 Å (4 O), In at 2.05 Å (5 O), In at 2.21 Å (5 O)", "from_the_defect_Å": 3.08, "in_the_perfect_film": "Ga at 1.82 Å (4 O), In at 2.09 Å (5 O), In at 2.12 Å (5 O)", "moved_from_there_Å": 0.07, "initial-state_shift_in_r²SCAN_eV": -0.39, "of_which_the_change_from_the_perfect_film_eV": -0.46, "shift_with_the_hole_eV": {"r²SCAN": -0.3, "LAK": -0.28, "HSE06": -0.3}}, {"line": "In 3d of atom 18", "is": "the nearest metal to an H on metal", "neighbours": "O at 2.11, 2.19, 2.21, 2.23 and 2.41 Å; H at 1.76 Å; nearest metal Ga at 3.01 Å", "from_the_defect_Å": 1.76, "in_the_perfect_film": "O at 2.04, 2.08, 2.11, 2.12 and 2.25 Å; nearest metal Ga at 2.98 Å", "moved_from_there_Å": 0.23, "initial-state_shift_in_r²SCAN_eV": -0.59, "of_which_the_change_from_the_perfect_film_eV": -0.48, "shift_with_the_hole_eV": {"r²SCAN": -0.63, "LAK": -0.66, "HSE06": -0.71}}], "other_atoms_within_4_Å": {"columns": "the atom (and its neighbours), its distance from the defect in Å, its initial-state shift in r²SCAN, and the change in that from the perfect film, in eV", "rows": ["O 77 (Ga2) 2.50 -0.44 -0.16", "O 80 (In2Zn) 2.73 -0.92 -0.04", "In 2 (5 O) 2.80 0.41 0.11", "O 124 (In2GaZn, was InGaZn) 2.81 -0.26 0.00", "O 115 (In2Zn) 2.89 -0.66 -0.45", "O 99 (InGaZn2) 2.92 0.48 -0.09", "Zn 53 (4 O) 3.06 0.09 -0.13", "O 108 (In2Zn) 3.11 -0.42 0.08", "Ga 46 (4 O) 3.14 0.07 0.11", "O 160 (In2Ga2) 3.20 0.18 -0.27", "Zn 48 (4 O) 3.28 -0.75 -0.01", "Ga 42 (4 O) 3.37 -0.02 -0.01", "Ga 31 (4 O) 3.52 -0.28 -0.19", "O 104 (InGa2Zn) 3.55 0.41 -0.06", "O 157 (InGa2) 3.56 -0.05 -0.02", "Zn 52 (5 O) 3.59 0.01 0.19", "O 146 (InGa2Zn) 3.73 0.02 0.10", "O 141 (In2Zn2) 3.86 -0.12 0.14", "O 92 (In3) 3.90 -0.40 -0.38"]}, "initial-state_shifts_in_r²SCAN_of_the_cell's_96_O": {"mean_change_from_the_perfect_film_of_the_13_within_4_Å_eV": -0.12, "greatest_eV": {"here": 0.75, "at_the_same_sites_in_the_perfect_film": 0.85}, "number_over_+0.8_eV": {"here": 0, "at_the_same_sites_in_the_perfect_film": 1}}, "rough_addition_to_the_shifts_beside_the_defect_if_it_were_alone,_with_no_background_or_free_carriers,_as_a_point_charge_in_the_film's_calculated_static_permittivity_eV": -0.21, "mean_seconds_for_one_hole_on_16_vCPUs,_with_the_last_two_starting_from_r²SCAN's_orbitals": {"the start in PBEsol": 260, "r²SCAN": 470, "LAK": 483, "HSE06": 2822}, "run_times": ["r²SCAN ground state, with core levels and field gradients, in VASP, 2 runs (168 to 169 atoms): 670 to 891 s each on 16 vCPUs (AMD EPYC, Intel Xeon).", "single points with a core hole in r²SCAN, then LAK, then HSE06, in VASP, 2 runs (169 atoms): 3,716 to 4,358 s each on 16 vCPUs (AMD EPYC).", "LAK ground state, with core levels and field gradients, in VASP (169 atoms): 813 s on 16 vCPUs (AMD EPYC).", "HSE06 ground state, with core levels and field gradients, in VASP (169 atoms): 3,647 s on 16 vCPUs (Intel Xeon)."]}